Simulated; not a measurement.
{"formula": "Pd12In3Sb", "space_group": "P4/mmm", "property": "band gap", "method": {"name": "HSE06, without phonons or spin–orbit coupling", "program": "dft", "known_error": "In our tests HSE06 closed several narrow gaps, of up to 0.3 eV, and an optical one of 0.75 eV. A zero can also be false where the real crystal has a lower symmetry."}, "structure": {"cell": {"a": 3.992, "c": 16.099}, "sites": [["Pd", "1a", 0, 0, 0], ["Pd", "1b", 0, 0, 0.5], ["Pd", "2g", 0, 0, 0.2516], ["Pd", "4i", 0, 0.5, 0.1249], ["Pd", "4i", 0, 0.5, 0.3759], ["In", "1c", 0.5, 0.5, 0], ["In", "2h", 0.5, 0.5, 0.248], ["Sb", "1d", 0.5, 0.5, 0.5]], "relaxed_in": "r²SCAN", "starting_structure": "a calculated one from the Alexandria database"}, "values": {"band_gap_eV": 0.0, "band_gap_with_spin_orbit_eV": null}, "ground_state": {"method": "r²SCAN", "program": "dft", "energy_above_hull_meV_per_atom": 21, "band_gap_eV": 0.0, "band_gap_with_spin_orbit_eV": 0.0, "magnetic_order": "none"}, "notes_on_the_results": {"notes": ["HSE06 with spin–orbit coupling wasn't run, since so plain a metal would have no gap with it either."]}, "run_times": {"this_property": ["HSE06 single point with band energies (16 atoms, 98 k-points, bands at 12 k-points): 69 s on 16 vCPUs (Intel Xeon)."]}}